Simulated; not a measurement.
{"material": "amorphous Ta₅₀Ti₃₅Pb₁₅ oxide", "nominal_atomic_percent": {"O": 67.74, "Pb": 4.84, "Ta": 16.13, "Ti": 11.29}, "how_its_cells_were_made": "The learned potential PET-MAD-S 1.6 cooled 6 melts of about 99 atoms (starting temperature 3800 to 4400 K) at 85 to 98 K/ps, with its pressure corrected to DFT's, to 45% of their starting temperature, and then to 300 K in a few ps. VASP, in r²SCAN+rVV10 without spin, then relaxed each glass's atoms and volume at 0 K. Springs kept the hot anions from pairing. So fast a quench leaves more disorder than a real glass has, and the composition may really crystallise or unmix.", "cell": "Number 4 of 6. One cell's values scatter about the glass's.", "atoms_in_the_cell": {"O": 68, "Pb": 4, "Ta": 16, "Ti": 12}, "structure": {"method": "A learned potential's quench, last relaxed in r²SCAN+rVV10 by our DFT code.", "cubic_cell_side_angstrom": 11.024, "positions_angstrom": {"O": [[8.12, 7.23, 3.23], [8.59, 3.79, 1.25], [11.02, 3.17, 4.81], [6.69, 9.21, 4.03], [2.18, 8.17, 1.97], [8.01, 6.51, 0.74], [7.39, 10.36, 6.76], [2.66, 1.86, 4.65], [5.67, 8.43, 6.4], [10.75, 1.58, 2.83], [4.82, 3.51, 5.16], [3.05, 4.95, 9.43], [5.25, 2.93, 2.54], [4.84, 7.63, 2.48], [3.64, 9.83, 0.35], [9.19, 9.59, 10.08], [5.73, 0.14, 2.32], [6.46, 5.45, 2.71], [8.14, 1.57, 2.5], [4.56, 5.45, 0.67], [6.68, 0.78, 4.8], [5.95, 8.06, 10.61], [8.49, 4.52, 4.13], [0.33, 4.09, 7.6], [9.46, 0.76, 0.2], [6.22, 5.3, 9.76], [3.77, 2.94, 0.27], [6.94, 3.0, 6.91], [1.43, 6.43, 7.46], [2.41, 10.77, 7.14], [5.56, 6.24, 4.91], [0.84, 8.84, 6.07], [0.51, 5.95, 9.72], [1.77, 5.73, 1.39], [4.99, 10.23, 9.07], [0.18, 3.02, 0.58], [3.09, 7.15, 5.74], [3.98, 7.51, 8.4], [10.64, 8.39, 3.43], [5.82, 1.2, 10.91], [8.95, 5.87, 9.39], [9.04, 2.11, 5.82], [0.54, 0.18, 9.16], [7.42, 7.82, 8.38], [1.3, 6.53, 3.97], [8.54, 9.77, 2.08], [10.25, 5.61, 2.44], [9.11, 10.75, 4.35], [10.55, 7.89, 0.86], [8.89, 4.73, 7.25], [10.1, 7.7, 7.83], [0.58, 10.33, 0.95], [0.49, 0.47, 5.63], [1.6, 8.64, 8.95], [3.63, 5.21, 3.12], [9.88, 10.32, 7.6], [3.1, 2.8, 7.31], [3.0, 0.92, 1.77], [5.24, 2.83, 9.04], [4.92, 5.1, 7.3], [9.93, 2.23, 8.99], [4.21, 10.44, 5.13], [7.69, 0.84, 8.73], [5.41, 1.12, 7.13], [1.98, 10.29, 3.56], [3.16, 7.37, 10.78], [10.61, 5.85, 5.84], [8.68, 8.18, 5.62]], "Pb": [[1.91, 3.38, 2.03], [2.03, 3.93, 5.62], [1.32, 2.79, 9.15], [8.0, 3.62, 9.07]], "Ta": [[9.68, 0.44, 9.29], [4.77, 1.52, 1.45], [2.17, 6.7, 9.28], [2.25, 10.08, 1.67], [9.61, 4.18, 5.55], [10.47, 5.79, 8.05], [5.82, 0.85, 9.04], [2.44, 0.16, 5.15], [8.37, 5.4, 2.25], [4.91, 3.19, 7.02], [7.32, 6.74, 10.03], [9.73, 2.21, 1.38], [8.61, 8.81, 7.31], [4.63, 6.9, 6.65], [0.93, 9.86, 7.75], [0.55, 6.96, 2.25]], "Ti": [[4.5, 4.29, 10.29], [9.85, 9.54, 0.74], [6.21, 7.32, 3.57], [5.91, 10.02, 5.51], [7.42, 0.1, 3.06], [4.41, 8.73, 10.08], [3.54, 6.55, 1.63], [1.16, 7.12, 5.67], [7.42, 1.3, 6.38], [9.01, 8.82, 3.84], [10.26, 1.19, 4.62], [5.13, 4.48, 3.63]]}}, "density": {"method": "The volume that VASP's r²SCAN+rVV10 gave after the learned potential's quench.", "known_error": "It was 4% from the measured density (root mean square) in 45 oxide glasses and dense films.", "g_per_cm3": 6.68}, "thermal_conductivity": {"method": "Calculated by the harmonic theory of Allen and Feldman, in r²SCAN+rVV10 without spin, by our plane-wave PAW DFT code. That relaxed the cell's atoms again at its volume, to 0.003 eV/Å, and found its force constants by perturbation theory, at 500 eV and Γ. They were interpolated to 4×4×4 wavevectors, with the long-ranged forces of the Born charges. A mode's diffusivity sums its couplings to the others by the heat flux, and we gave that sum's delta function a Gaussian's standard deviation of 1.1 meV, which is four spacings of the lower half of the modes. The modes have Bose–Einstein statistics, and the structure is frozen at every temperature. Anharmonicity, the long free paths of sound waves, any electrons' heat and a film's interfaces are left out.", "known_error": "It usually reads low, and it failed its check on films. For about 55 bulk oxide glasses at room temperature, it gave a median 0.8 of the measured value, and 0.65 to 1.1 for eight in ten. About a quarter of those were measured as diffusivities, which we multiplied by our own heat capacities. For 19 oxide and nitride films the median was 0.8 too, but that range was 0.5 to 1.6, and it predicted the changes between one laboratory's films no better than assuming none. In–Zn and In–Ga–Zn oxides read 0.45 to 0.75, and no oxide of Hf or Zr could be checked. Other temperatures are nearly unchecked, and the cold values can be much lower still, as Si₃N₄'s was at 100 K.", "cautions": ["Some of these results are doubtful; see the notes after them."], "at_300_k_w_per_m_k": 0.717, "along_x_y_and_z_at_300_k_w_per_m_k": [0.721, 0.714, 0.716], "by_temperature_w_per_m_k": {"100 K": 0.353, "150 K": 0.489, "200 K": 0.589, "250 K": 0.663, "300 K": 0.717, "400 K": 0.789, "500 K": 0.831, "600 K": 0.857}, "notes_on_the_results": {"cautions": ["In this cell, some interpolated modes away from Γ are imaginary, and are left out."]}}, "dielectric_response": {"method": "Perturbation theory in r²SCAN+rVV10 by our DFT code, on a shifted 2×2×2 mesh, with the ions' part from the harmonic modes at Γ. One soft mode can dominate that part in a cell.", "known_error": "These weren't themselves checked against measurements. In 356 oxide cells both constants were a median 2% above those of a method in VASP, whose static constant erred by about 25% against measured oxides. That one was 1.6 to 1.8 times too high for five of nine films with much La or Zr, and only 0.4 to 0.6 of the four highest measured constants, those of Nb₂O₅, SrTa₂O₆, LaLuO₃ and a bismuth borate.", "electronic_dielectric_constant": 4.8, "static_dielectric_constant": 23.8, "mean_born_charges_e": {"O": -2.61, "Pb": 3.32, "Ta": 6.41, "Ti": 5.14}}, "run_times": ["r²SCAN+rVV10 relaxation, perturbation theory with a field and Allen–Feldman sums in our DFT code (100 atoms): 696 s on 16 vCPUs (AMD EPYC)."]}